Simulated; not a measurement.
{"formula": "Ba2MgZn4Ga3", "space_group": "P-4m2", "property": "magnetic ground state among collinear orders", "method": {"name": "r²SCAN", "program": "dft", "known_error": "On metals with no moment on V to Ni or in an f shell in our tests, it told rightly whether a magnet has a net moment or is an antiferromagnet in 4 of 7, gave moments to 7 of 18 that have no magnetic order, and made weak magnets' moments several times too large. Its competing phases and elements may have used any of our builds. Put on one zero, their energies agreed within 0.13 meV per atom in nine of ten, but about one magnetic run in fifty ended in another state."}, "notes": ["The moments are spins alone, and a site's is that within a sphere whose radius is about 0.4 of its atom's shortest bond.", "The polarisation is averaged over about 0.1 eV."], "caution": "Some of these results are doubtful; see the notes after them.", "values": {"magnetic_order": "ferromagnetic", "kind_of_order_is_decided_in_this_method": false, "net_moment_μB_per_formula_unit": 0.47, "magnetisation_T": 0.024, "site_moments_μB": {"Mg": 0.04}, "spin_polarisation_at_fermi_level_percent": 0, "list_of_orders": [{"order": "parallel spins", "energy_meV_per_magnetic_atom": 0}, {"order": "no moments", "energy_meV_per_magnetic_atom": 7.3}]}, "structure": {"cell": {"a": 4.518, "c": 11.101}, "sites": [["Ba", "2g", 0, 0.5, 0.2595], ["Mg", "1a", 0, 0, 0], ["Zn", "1c", 0.5, 0.5, 0.5], ["Zn", "1d", 0, 0, 0.5], ["Zn", "2g", 0, 0.5, 0.8641], ["Ga", "1b", 0.5, 0.5, 0], ["Ga", "2g", 0, 0.5, 0.6233]], "relaxed_in": "r²SCAN", "starting_structure": "a calculated one from the Alexandria database"}, "ground_state": {"method": "r²SCAN", "program": "dft", "energy_above_hull_meV_per_atom": 53}, "notes_on_the_results": {"notes": ["By their coarse meshes of k-points, the list's energies can be several meV off.", "The magnetic order is undecided, since no order with opposed spins was tried. The values are for parallel spins. DFT often gives a metal weak moments that the real one lacks, so this one's may not be real.", "This is the lowest state found from two collinear starts. The list's distances and energies, per magnetic atom, are from rougher runs with fewer k-points, on the structure relaxed from parallel spins. With the full k-points, and relaxed only where that promised a gain, the best other state lies 3.0 meV per magnetic atom higher. Most of the moment lies outside the spheres of the atoms that count as magnetic, so these energies aren't couplings between those atoms' spins. The atoms that count as magnetic here are half of the Zn."]}}